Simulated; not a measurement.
{"series": "Ions by the loss of Br from NbOBrₙ, in the gas", "what_changes": "the number of Br ligands, n", "about": "These values are gathered from the members' own records, and the series may have further members that aren't given here. A pair of members is compared in the methods that have both. The methods disagree on it if two put it in opposite orders, each by more than any stated margin, and it's otherwise too close to tell if one is within that margin. Signs are counted likewise. A percentage is null where the mean size is within the margin. Agreement between methods doesn't show that they're right.", "quantities": [{"quantity": "the threshold at 0 K of dissociative attachment, with the electron on what is lost, in eV", "methods_and_checks": ["A threshold is the least energy that an electron has to bring for the parts at rest, with no barrier or resonance calculated, and a negative one means that the step gives out energy. Single points in PySCF, in a triple-zeta basis with diffuse functions (quadruple zeta for CCSD(T)), on ωB97X-D3(BJ) structures, with a shared spin–orbit shift and, unless the value is vertical, zero-point energy. A member may never have been made. Each ion has the lowest form that any start reached. Other isomers weren't searched for, and may lie lower. Thresholds of attachment aren't checked against measurements."], "members": [{"member": "e⁻ + NbOBr → NbO + Br⁻", "ωB97M-V": 0.64, "PBE0-D3(BJ)": 0.55, "r²SCAN-D4": 0.59, "B2GP-PLYP-D3(BJ)": 0.69, "CCSD(T)": 0.56}, {"member": "e⁻ + NbOBr2 → NbOBr + Br⁻", "ωB97M-V": 0.82, "PBE0-D3(BJ)": 0.87, "r²SCAN-D4": 0.94, "B2GP-PLYP-D3(BJ)": 1.05, "CCSD(T)": 0.97}, {"member": "e⁻ + NbOBr3 → NbOBr2 + Br⁻", "ωB97M-V": 0.39, "PBE0-D3(BJ)": 0.55, "r²SCAN-D4": 0.63, "B2GP-PLYP-D3(BJ)": 0.73, "CCSD(T)": 0.52}], "agreement": {"margin": 0.05, "all methods": {"on_each_member's_sign": {"agree": 3, "disagree": 0}, "on_each_pair's_order": {"agree": 2, "disagree": 0, "too_close_to_tell": 1}}, "PBE0-D3(BJ) against ωB97M-V": {"on_each_member's_sign": {"agree": 3, "disagree": 0}, "on_each_pair's_order": {"agree": 2, "disagree": 0, "too_close_to_tell": 1}, "mean_difference": 0.04, "mean_absolute_difference_as_percent_of_the_mean_size": 16.2, "mean_absolute_difference_in_changes_between_members_as_percent_of_their_mean_size": 58.1}, "r²SCAN-D4 against ωB97M-V": {"on_each_member's_sign": {"agree": 3, "disagree": 0}, "on_each_pair's_order": {"agree": 2, "disagree": 0, "too_close_to_tell": 1}, "mean_difference": 0.103, "mean_absolute_difference_as_percent_of_the_mean_size": 22.2, "mean_absolute_difference_in_changes_between_members_as_percent_of_their_mean_size": 67.4}, "B2GP-PLYP-D3(BJ) against ωB97M-V": {"on_each_member's_sign": {"agree": 3, "disagree": 0}, "on_each_pair's_order": {"agree": 2, "disagree": 0, "too_close_to_tell": 1}, "mean_difference": 0.207, "mean_absolute_difference_as_percent_of_the_mean_size": 33.5, "mean_absolute_difference_in_changes_between_members_as_percent_of_their_mean_size": 67.4}, "CCSD(T) against ωB97M-V": {"on_each_member's_sign": {"agree": 3, "disagree": 0}, "on_each_pair's_order": {"agree": 2, "disagree": 0, "too_close_to_tell": 1}, "mean_difference": 0.0667, "mean_absolute_difference_as_percent_of_the_mean_size": 19.5, "mean_absolute_difference_in_changes_between_members_as_percent_of_their_mean_size": 53.5}}}, {"quantity": "the threshold at 0 K of dissociative ionisation, in eV", "methods_and_checks": ["A threshold is the least energy that an electron has to bring for the parts at rest, with no barrier or resonance calculated, and a negative one means that the step gives out energy. Single points in PySCF, in a triple-zeta basis with diffuse functions (quadruple zeta for CCSD(T)), on ωB97X-D3(BJ) structures, with a shared spin–orbit shift and, unless the value is vertical, zero-point energy. A member may never have been made. Each ion has the lowest form that any start reached. Other isomers weren't searched for, and may lie lower. The check that follows covers only the members that are marked as within it. On 16 measured thresholds of dissociative ionisation (of halomethanes, three hydrides and three carbonyls), ωB97M-V is off by a mean of 0.25 eV (2.1%), which passes the limit of 3% that was set beforehand, as do its trends."], "members": [{"member": "e⁻ + NbOBr → NbO⁺ + Br + 2 e⁻", "ωB97M-V": 10.85, "PBE0-D3(BJ)": 11.08, "r²SCAN-D4": 11.39, "B2GP-PLYP-D3(BJ)": 11.04, "CCSD(T)": 11.0}, {"member": "e⁻ + NbOBr2 → NbOBr⁺ + Br + 2 e⁻", "ωB97M-V": 11.89, "PBE0-D3(BJ)": 11.97, "r²SCAN-D4": 12.06, "B2GP-PLYP-D3(BJ)": 11.97, "CCSD(T)": 11.99}, {"member": "e⁻ + NbOBr3 → NbOBr2⁺ + Br + 2 e⁻", "ωB97M-V": 12.21, "PBE0-D3(BJ)": 12.26, "r²SCAN-D4": 12.31, "B2GP-PLYP-D3(BJ)": 12.28, "CCSD(T)": 12.26}], "agreement": {"margin": 0.05, "all methods": {"on_each_member's_sign": {"agree": 3, "disagree": 0}, "on_each_pair's_order": {"agree": 3, "disagree": 0}}, "PBE0-D3(BJ) against ωB97M-V": {"on_each_member's_sign": {"agree": 3, "disagree": 0}, "on_each_pair's_order": {"agree": 3, "disagree": 0}, "mean_difference": 0.12, "mean_absolute_difference_as_percent_of_the_mean_size": 1.0, "mean_absolute_difference_in_changes_between_members_as_percent_of_their_mean_size": 13.2}, "r²SCAN-D4 against ωB97M-V": {"on_each_member's_sign": {"agree": 3, "disagree": 0}, "on_each_pair's_order": {"agree": 3, "disagree": 0}, "mean_difference": 0.27, "mean_absolute_difference_as_percent_of_the_mean_size": 2.3, "mean_absolute_difference_in_changes_between_members_as_percent_of_their_mean_size": 32.4}, "B2GP-PLYP-D3(BJ) against ωB97M-V": {"on_each_member's_sign": {"agree": 3, "disagree": 0}, "on_each_pair's_order": {"agree": 3, "disagree": 0}, "mean_difference": 0.113, "mean_absolute_difference_as_percent_of_the_mean_size": 1.0, "mean_absolute_difference_in_changes_between_members_as_percent_of_their_mean_size": 8.8}, "CCSD(T) against ωB97M-V": {"on_each_member's_sign": {"agree": 3, "disagree": 0}, "on_each_pair's_order": {"agree": 3, "disagree": 0}, "mean_difference": 0.1, "mean_absolute_difference_as_percent_of_the_mean_size": 0.9, "mean_absolute_difference_in_changes_between_members_as_percent_of_their_mean_size": 7.4}}}, {"quantity": "the threshold at 0 K of dissociative attachment, with the electron on what remains, in eV", "methods_and_checks": ["A threshold is the least energy that an electron has to bring for the parts at rest, with no barrier or resonance calculated, and a negative one means that the step gives out energy. Single points in PySCF, in a triple-zeta basis with diffuse functions (quadruple zeta for CCSD(T)), on ωB97X-D3(BJ) structures, with a shared spin–orbit shift and, unless the value is vertical, zero-point energy. A member may never have been made. Each ion has the lowest form that any start reached. Other isomers weren't searched for, and may lie lower. Thresholds of attachment aren't checked against measurements."], "members": [{"member": "e⁻ + NbOBr → NbO⁻ + Br", "note": "In the reference determinant of B2GP-PLYP-D3(BJ), NbO⁻ is a mixture of spins (⟨S²⟩ is 2.24, against 2.00 for a pure triplet), which makes B2GP-PLYP-D3(BJ) less sure.", "ωB97M-V": 2.72, "PBE0-D3(BJ)": 2.88, "r²SCAN-D4": 3.05, "B2GP-PLYP-D3(BJ)": 2.9, "CCSD(T)": 2.56}, {"member": "e⁻ + NbOBr2 → NbOBr⁻ + Br", "ωB97M-V": 2.37, "PBE0-D3(BJ)": 2.4, "r²SCAN-D4": 2.56, "B2GP-PLYP-D3(BJ)": 2.64, "CCSD(T)": 2.45}, {"member": "e⁻ + NbOBr3 → NbOBr2⁻ + Br", "ωB97M-V": 1.28, "PBE0-D3(BJ)": 1.54, "r²SCAN-D4": 1.8, "B2GP-PLYP-D3(BJ)": 1.81, "CCSD(T)": 1.54}], "agreement": {"margin": 0.05, "all methods": {"on_each_member's_sign": {"agree": 3, "disagree": 0}, "on_each_pair's_order": {"agree": 3, "disagree": 0}}, "PBE0-D3(BJ) against ωB97M-V": {"on_each_member's_sign": {"agree": 3, "disagree": 0}, "on_each_pair's_order": {"agree": 3, "disagree": 0}, "mean_difference": 0.15, "mean_absolute_difference_as_percent_of_the_mean_size": 7.1, "mean_absolute_difference_in_changes_between_members_as_percent_of_their_mean_size": 16.0}, "r²SCAN-D4 against ωB97M-V": {"on_each_member's_sign": {"agree": 3, "disagree": 0}, "on_each_pair's_order": {"agree": 3, "disagree": 0}, "mean_difference": 0.347, "mean_absolute_difference_as_percent_of_the_mean_size": 16.3, "mean_absolute_difference_in_changes_between_members_as_percent_of_their_mean_size": 22.9}, "B2GP-PLYP-D3(BJ) against ωB97M-V": {"on_each_member's_sign": {"agree": 3, "disagree": 0}, "on_each_pair's_order": {"agree": 3, "disagree": 0}, "mean_difference": 0.327, "mean_absolute_difference_as_percent_of_the_mean_size": 15.4, "mean_absolute_difference_in_changes_between_members_as_percent_of_their_mean_size": 24.3}, "CCSD(T) against ωB97M-V": {"on_each_member's_sign": {"agree": 3, "disagree": 0}, "on_each_pair's_order": {"agree": 3, "disagree": 0}, "mean_difference": 0.06, "mean_absolute_difference_as_percent_of_the_mean_size": 7.8, "mean_absolute_difference_in_changes_between_members_as_percent_of_their_mean_size": 29.2}}}]}